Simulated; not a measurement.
{"formula": "MgAg3Al2", "space_group": "P4/mmm", "property": "optical response and colour of a metal", "method": {"name": "r²SCAN", "program": "dft", "known_error": "In our tests on 21 metals, its reflectance near 633 nm missed the measured one by 4 percentage points in the median, but by 19 to 28 in copper, TiN and AuAl₂, and in an earlier test by 38 in VN."}, "notes": ["The spectrum is that of independent particles, without local fields or spin–orbit coupling. The free electrons' damping isn't calculated, but taken as 0.1 eV. The transitions between bands are smeared by 0.1 eV, and their lifetimes, which would smooth peaks and dips, are left out.", "A reflectance is a flat surface's at normal incidence, and the colour is that of its mirror reflection in daylight. They and ε are means over polarisations. The film is free-standing and has that mean ε, and the sunlight is AM1.5G. The sphere is far smaller than the wavelength, and a value for a range is a mean over photon energy. The dip is the lowest clear local minimum from 390 to 750 nm, and its place is only rough.", "r²SCAN puts the filled d bands of Ag too high, so any transitions from them begin too low, in a true metal by some tenths of an eV.", "The lowest plasmon is taken as the first energy at which ε₁ rises through zero with an ε₂ under 2, or under 5 if that zero is sharp. The strongest peak of energy loss can lie far higher. Over 8 eV ε₁ often grazes zero, so the plasmon can be many eV wide, and another zero could have counted. Its energy hasn't been tested against measurement."], "values": {"unscreened_plasma_energy_of_free_electrons_eV": 6.82, "least_unscreened_plasma_energy_over_polarisations_eV": 6.25, "polarisation_of_plasmon_and_onset": "across c", "lowest_plasmon_eV": 11.83, "interband_onset_eV": null, "reflectance_percent": {"450 nm": 74, "550 nm": 69, "633 nm": 71, "650 nm": 71}, "permittivity_at_633_nm": {"ε1": -16, "ε2": 26}, "dip_in_reflectance": {"wavelength_nm": 520, "reflectance_percent": 68}, "interband_ε2": {"0.5 eV": 37, "0.75 eV": 16, "1 eV": 39, "1.25 eV": 44, "1.5 eV": 34, "2 eV": 24, "3 eV": 11, "5 eV": 2.0}, "plasmonic_quality_−ε1/ε2_at_633_nm": 0.63, "colour_CIELAB": {"L*": 87, "a*": 2, "b*": -3, "C*": 4}, "sunlight_absorbed_by_an_opaque_piece_percent": 26, "daylight_through_a_10_nm_film_percent": 16, "width_of_hyperbolic_range_eV": 0.0, "absorption_of_a_small_sphere_in_water_um2_per_um3": {"400 to 700 nm": 10, "700 to 1350 nm": 3.3}, "mean_interband_ε2_from_800_to_2500_nm": 32}, "structure": {"cell": {"a": 3.229, "c": 9.614}, "sites": [["Mg", "1a", 0, 0, 0], ["Ag", "1d", 0.5, 0.5, 0.5], ["Ag", "2h", 0.5, 0.5, 0.1803], ["Al", "2g", 0, 0, 0.3358]], "relaxed_in": "r²SCAN", "starting_structure": "a calculated one from the Alexandria database"}, "ground_state": {"method": "r²SCAN", "program": "dft", "energy_above_hull_meV_per_atom": 56, "magnetic_order": "none"}, "notes_on_the_results": {"notes": ["The free electrons' plasma energy is 6.82 eV (7.1 across c and 6.3 along c). The plasmon is given for light polarised across c, where the crystal conducts best. With the transitions between bands, the lowest plasmon lies at 11.83 eV, where that polarisation's ε₁ rises through zero and ε₂, with the free electrons' part, is 1.3.", "Up to 8 eV, the mean ε₂ of the transitions between bands has a local peak of 45 at 1.2 eV. For light polarised across c, the ε₂ of the transitions between bands is already over 1 at 0.3 eV, the lowest energy that is looked at, so no onset is given. A clear window, in which it stays under 1 just above the plasmon, is looked for only where the plasmon lies under 5 eV.", "At 633 nm, depending on the polarisation, it reflects 73% across c and 67% along c, a contrast of 7 points by the unrounded values.", "The absorption of a small sphere of it in water has no strong, clear peak between 0.5 and 5 eV, but rises to 265 μm² per μm³ by 5 eV. The sphere's plasmon needs ε₁ near −3.5 and a small ε₂."]}, "run_times": {"this_property": ["r²SCAN single point with independent-particle optics (6 atoms, 588 k-points, 147-point k-mesh for the optics, 69 bands, k·p interpolation between the k-points): 41 s on 4 vCPUs (AMD EPYC)."]}}